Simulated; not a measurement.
{"formula": "NiUSe3", "space_group": "Pnma", "property": "Bader charges", "method": {"name": "r²SCAN, with Bader's analysis of the density", "program": "our DFT code", "known_error": "In our tests on over 100 crystals, our DFT code's and VASP's mean charges of an element differed by 0.01 e in the median, and by about 0.3 e at most, in perchlorates, where our DFT code's match a calculation with all the electrons."}, "notes": ["Sites are numbered by element in the order of the structure's list, and are given only where an element's atoms differ by 0.05 e or more.", "A Bader charge is not an oxidation state: in a salt it's usually smaller, and in an alloy it also counts how the atoms share the space.", "Our own script averages the atoms' charges, and gives any maximum of the density on a bond between two like atoms of a non-metal or metalloid to those atoms.", "Electrons between the atoms, as in an electride, count as an atom's unless the density has a maximum there.", "The values leave out spin–orbit coupling.", "The remaining notes are on the crystal's structure and ground state.", "A partly filled 5f shell has several states in r²SCAN, and a calculation can end in one that is up to 0.1 eV per atom above the lowest, with another gap and another ranking of the magnetic orders.", "The ground state's moments on uranium are the spins alone, without the orbital moments that spin–orbit coupling brings. The real moments on uranium, and their order, may be quite different, or they may vanish.", "r²SCAN puts the filled 5f levels of uranium too high and the empty ones too low, which can close a gap, and then makes its magnetic order unreliable.", "r²SCAN can give a metal moments that are too large, or that the real one lacks, and can choose the wrong order."], "caution": "The crystal's structure or ground state is in some doubt; see the notes after the results.", "values": {"mean_charges_e": {"Ni": 0.43, "U": 1.98, "Se": -0.8}, "charges_of_unlike_sites_e": {"Se1": -0.74, "Se2": -0.84}, "mean_basin_volumes_Å3": {"Ni": 12.1, "U": 19.8, "Se": 25.0}}, "structure": {"cell": {"a": 7.921, "b": 8.762, "c": 6.157}, "sites": [["Ni", "4a", 0, 0, 0], ["U", "4c", 0.1232, 0.25, 0.4274], ["Se", "4c", 0.4567, 0.25, 0.6366], ["Se", "8d", 0.1571, 0.5485, 0.6797]], "relaxed_in": "r²SCAN", "starting_structure": "a calculated one from the Materials Project"}, "ground_state": {"method": "r²SCAN", "program": "our DFT code", "energy_above_hull_meV_per_atom": 45, "magnetic_order": "ferromagnetic", "kind_of_order_is_decided_in_this_method": false}, "notes_on_the_results": {"notes": ["The remaining notes are on the crystal's structure and ground state.", "Another structure of this formula, one built by analogy with a form of MnUSe₃, in space group Cmcm, lies 27 meV per atom below the crystal.", "The magnetic order is undecided, since the lowest states are too close to rank with confidence.", "The ground state's bands, in r²SCAN, touch or overlap only slightly, and that functional can close a real gap.", "Spin–orbit coupling takes the ground state's density of states at the Fermi level from 0.08 to 0.14 per eV per atom."]}, "run_times": {"this_property": ["Our DFT code, r²SCAN single point with Bader charges (20 atoms, 240 k-points, spin-polarised): 3.0 min on 16 vCPUs (AMD EPYC)."]}}